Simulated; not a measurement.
{"formula": "InNbO4", "space_group": "P2/c", "property": "a calculation that gave no result", "of": {"calculation": "a search for hops corrected by DFT", "settings": {"ion": "O", "by": "vacancy", "directions": 1}}, "method": {"name": "a search for hops corrected by DFT, for the crystal as relaxed in r²SCAN", "program": "UPET 0.3.1, and the DFT code"}, "notes": ["The remaining notes are on the crystal's structure and ground state.", "In a wide-gap oxide of Ti, V, Nb, Ta, Mo or W, the gap in r²SCAN is typically 0 to 15% below the measured edge of absorption, by our tests."], "structure": {"cell": {"a": 4.859, "b": 5.797, "c": 5.153, "beta": 91.02}, "sites": [["In", "2e", 0, 0.1812, 0.25], ["Nb", "2f", 0.5, 0.6783, 0.25], ["O", "4g", 0.2404, 0.1188, 0.5985], ["O", "4g", 0.2851, 0.3974, 0.0615]], "relaxed_in": "r²SCAN", "starting_structure": "a measured one from the Crystallography Open Database"}, "ground_state": {"method": "r²SCAN", "program": "dft", "energy_above_hull_meV_per_atom": 0, "magnetic_order": "none"}, "notes_on_the_results": {"notes": ["No barrier is given for O by vacancies, since DFT didn't settle the saddle in 10 steps from the learned potential's structure. The search ran in the learned potential PET-MAD, in a supercell of 48 atoms that repeats every 9.1 Å, with the crystal's lattice held. The vacancy is made by removing O²⁻, against a uniform background charge. As the potential relaxes it in this supercell, without DFT, the vacancy is lowest at O2. It is 0.55 eV higher at O1. In r²SCAN, O2 is the lowest, and O1 is 0.05 eV higher. As DFT relaxed O2, an atom moved 1.0 Å, so its energy may be another form's. As DFT relaxed O1, an atom moved 0.9 Å, so its energy may be another form's. Energies are counted from the vacancy's lowest form, and the potential's values, in the same supercell, are in brackets. Those come from structures that the potential relaxed and DFT didn't. The vacancy's hops calculated in r²SCAN are one from O2 to O2, of 2.49 Å, with its saddle at 0.29 eV (1.38); one from O2 to O1, of 2.89 Å, at 1.07 eV (1.97); one from O2 to O2, of 2.84 Å in the bc plane, at 1.16 eV (2.14); one from O2 to O1, of 2.82 Å, at 1.17 eV (2.15); one from O1 to O1, of 2.94 Å in the ac plane, at 1.30 eV (2.25); one from O2 to O1, of 2.94 Å, at 1.43 eV (2.35); one from O2 to O2, of 2.83 Å in the ac plane, at 1.44 eV (2.32); one from O1 to O1, of 2.92 Å along ⟨012⟩, at 1.87 eV (2.39). DFT's steps broke off before they had settled the saddle at 1.87 eV, so that energy is only the last step's, and is no result. The potential's own energies, on structures that it relaxed and DFT didn't, give 2.14 eV in this supercell. Taken as they stand, DFT's give a path along c at 1.16 eV. That figure comes from a run that broke down, so it is no result. The potential's own figures are also in doubt, since the vacancy's forms shift against each other by 1.19 eV between supercells of 48 and 288 atoms. Within one search, any second potential only recalculates the energies, with no atom moved, and its figures aren't given here."]}, "run_times": {"this_calculation": ["The learned potential PET-MAD, relaxations and nudged elastic bands for a vacancy's hops (47 atoms, at least 15 paths, minima and saddles relaxed again with 287 atoms): 8.6 min on 16 vCPUs (Intel Xeon).", "The learned potential PET-MAD, finite-difference Hessian to precondition DFT's steps, 10 runs (47 atoms): 27 to 44 s each on 4 vCPUs (Intel Xeon), summing to 5.6 min.", "r²SCAN single point, 54 runs (47 atoms, 1 k-point, charged cell): 12 to 22 s each on 4 vCPUs (AMD EPYC), summing to 13 min.", "Together these used 3.5 vCPU-hours."]}}